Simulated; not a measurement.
{"formula": "MgHgS2", "space_group": "Pna2_1", "property": "refractive index and optical absorption", "method": {"name": "r²SCAN by independent particles, moved to HSE06's gap, without excitons, local fields, phonons or spin–orbit coupling", "program": "dft", "known_error": "In our tests on 54 crystals with direct gaps over 1.2 eV, it missed the refractive index measured below the gap by 3% on average, while Abbe numbers were about a quarter too high, and absorption near the edge was often only half the measured."}, "notes": ["The onsets share the error of HSE06's gap. In our tests on 150 semiconductors to which it gave 1 to 4 eV, HSE06 missed the measured gap by 0.3 eV on average, and was up to about 1 eV too narrow in ionic ones.", "The remaining notes are on the crystal's structure and ground state.", "The gap in r²SCAN is typically 20 to 30% too narrow, by our tests."], "values": {"refractive_index_at_long_wavelengths": 2.31, "electronic_permittivity": 5.33, "refractive_index_at_589_nm": 2.5, "refractive_index_at_589_nm_by_polarisation": {"along a": 2.49, "along b": 2.51, "along c": 2.51}, "birefringence_at_long_wavelengths": 0.021, "birefringence_at_589_nm": 0.023, "abbe_number": null, "onset_of_direct_absorption_at_1_per_μm_eV": 2.39, "onset_above_band_gap_eV": 0.03, "onset_of_direct_absorption_at_10_per_μm_eV": 3.3, "direct_absorption_at_589_nm_per_μm": 0, "efficiency_of_an_ideal_solar_cell_0.5_μm_thick_by_direct_absorption_percent": 14.4}, "structure": {"cell": {"a": 7.107, "b": 8.167, "c": 6.687}, "sites": [["Mg", "4a", 0.0837, 0.1247, 0], ["Hg", "4a", 0.0874, 0.624, 0.0017], ["S", "4a", 0.0745, 0.1175, 0.3661], ["S", "4a", 0.0894, 0.6334, 0.3859]], "relaxed_in": "r²SCAN", "starting_structure": "a calculated one from the Alexandria database"}, "ground_state": {"method": "r²SCAN", "program": "dft", "energy_above_hull_meV_per_atom": 35, "magnetic_order": "none"}, "notes_on_the_results": {"notes": ["Every transition is moved up by 0.56 eV, which makes the least direct gap 2.36 eV, as in HSE06. That is also its band gap.", "The transition across r²SCAN's least direct gap, at Γ, is allowed: its Kane energy 2|p|²/m is 4.40 eV, as a mean over polarisations (6.4 along a, 6.8 along b and 0.00 along c). That is summed over the 2 transitions within about 0.03 eV of the lowest. Another strong transition lies only 0.05 eV higher, and isn't counted.", "The polarisations' onsets lie close together: their spread, from where one reaches 1 per μm to where all do, is 0.05 eV.", "Up to 9 eV, the mean ε₂, smoothed, has peaks of 7.2 at 4.3 eV and 7.3 at 7.2 eV.", "The mean index rises by 0.2149 from 656 to 486 nm, for an Abbe number of 7.0, which doesn't count, since the crystal absorbs at or near those wavelengths.", "Sunlight (AM1.5G) offers 8.1 mA/cm² above the band gap of 2.36 eV, of which a film 500 nm thick on a mirror, with no reflection at its front, absorbs 7.6. With only the radiative loss of a perfect absorber with that gap, a film's efficiency would be 14.4%."]}, "run_times": {"this_property": ["HSE06 single point with band energies (16 atoms, 36 k-points, bands at 4 k-points): 69 s on 16 vCPUs (AMD EPYC).", "r²SCAN single point with independent-particle optics, 2 runs (16 atoms, 48 k-points): 37 s (1 k-point for the optics, 28 empty bands) and 12 min (72 empty bands) on 4 vCPUs (AMD EPYC).", "Together these used 71 vCPU-minutes."]}}